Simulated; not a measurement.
{"formula": "InGa7O12", "space_group": "P-1", "property": "a calculation that gave no result", "of": {"calculation": "a search for hops in a learned potential", "settings": {"ion": "O", "by": "interstitial"}}, "method": {"name": "a search for hops in a learned potential, for the crystal as relaxed in r²SCAN", "program": "UPET 0.3.1, and the DFT code"}, "notes": ["The remaining notes are on the crystal's structure and ground state.", "The gap in r²SCAN is typically 20 to 30% too narrow, by our tests."], "structure": {"cell": {"a": 7.648, "b": 7.747, "c": 8.508, "alpha": 72.23, "beta": 75.52, "gamma": 67.08}, "sites": [["In", "2i", 0.0227, 0.2895, 0.2882], ["Ga", "2i", 0.0923, 0.0959, 0.7071], ["Ga", "2i", 0.1645, 0.6662, 0.0469], ["Ga", "2i", 0.2274, 0.4593, 0.4589], ["Ga", "2i", 0.2801, 0.0402, 0.0355], ["Ga", "2i", 0.3498, 0.8414, 0.4509], ["Ga", "2i", 0.4175, 0.4071, 0.7948], ["Ga", "2i", 0.4774, 0.2107, 0.2099], ["O", "2i", 0.0352, 0.3173, 0.536], ["O", "2i", 0.0561, 0.2724, 0.0384], ["O", "2i", 0.1259, 0.8711, 0.1334], ["O", "2i", 0.1369, 0.8988, 0.6093], ["O", "2i", 0.2163, 0.4606, 0.6877], ["O", "2i", 0.2259, 0.4456, 0.2201], ["O", "2i", 0.3023, 0.0197, 0.8104], ["O", "2i", 0.3021, 0.0537, 0.2687], ["O", "2i", 0.3708, 0.6182, 0.8786], ["O", "2i", 0.3724, 0.6361, 0.3702], ["O", "2i", 0.4452, 0.2248, 0.4411], ["O", "2i", 0.4649, 0.1912, 0.973]], "relaxed_in": "r²SCAN", "starting_structure": "an ordered model of a disordered alloy, made by putting other elements into a structure from the Materials Project or the Crystallography Open Database and relaxing it with the learned potential PET-OMat"}, "ground_state": {"method": "r²SCAN", "program": "dft", "energy_above_hull_meV_per_atom": 7, "magnetic_order": "none"}, "notes_on_the_results": {"notes": ["No barrier is given for interstitial O, since the search in the learned potential failed to reach the saddle of a hop that may decide the barrier, and a second search, in PET-OMat, gave no sound path either. So DFT had no sound path to calculate. The search ran in the learned potential PET-MAD, in a supercell of 80 atoms that repeats every 8.5 Å, with the crystal's lattice held. The interstitial and its saddles were then relaxed again in a cell of 320 atoms (15.5 Å), whose energies are given. The potential has no notion of charge. The interstitial can rest in several forms. Form A is at (0.01, 0.42, 0.01), with 1 Ga at 1.99 Å and 1 O at 1.55 Å. Form B, which is 0.08 eV higher, is at (0.15, 0.29, 0.98), with 1 Ga at 1.91 Å and 1 O at 1.44 Å. Form C, which is 0.08 eV higher, is at (0.45, 0.12, 0.42), with 1 Ga at 1.89 Å and 1 O at 1.43 Å. Form D, which is 0.08 eV higher, is at (0.54, 0.70, 0.02), with 2 Ga at 1.88 to 1.97 Å and 1 O at 1.43 Å. Form E, which is 0.10 eV higher, is at (0.44, 0.12, 0.54), with 1 Ga at 1.87 Å and 1 O at 1.45 Å. Form G, which is 0.16 eV higher, is at (0.33, 0.21, 0.51), with 1 Ga at 1.90 Å and 1 O at 1.43 Å. Form F is 0.15 eV higher and H is 0.22 eV higher. Energies are counted from the interstitial's lowest form. The interstitial's lowest hops are one from form C to form G, in which 2 atoms move together, by 0.94 and 0.89 Å, with its saddle at 0.26 eV; one from form A to form B, in which 2 atoms move together, by 1.03 and 0.81 Å, at 0.62 eV; one from form B to form D, in which 2 atoms move together, by 2.19 and 0.82 Å, at 1.05 eV; one from form D to form E, in which 2 atoms move together, by 3.93 and 0.82 Å, at 1.26 eV; one from form B to form C, in which 2 atoms move together, by 2.67 and 2.55 Å, at 1.35 eV. Of 80 candidate hops, 16 were followed to a saddle. As the potential relaxes them, without DFT, the hops that it followed to a saddle cross the crystal along [1 −1 0] at 1.68 eV, which is at best an upper limit. That figure doesn't count as a value. Halfway along, and roughly relaxed by the potential in the smaller cell, 4 hops whose saddles weren't reached lie at 0.30 eV, 0.32 eV, 0.35 eV and 1.26 eV. The search broke down there, so that is no result. Their bands had their highest images at 10.25 eV, 8.56 eV, 39.71 eV and 2.19 eV when given up, which is no result either. The search was then repeated with PET-OMat as the potential. As the potential relaxes them, without DFT, the hops that it followed to a saddle cross the crystal along [−1 1 1] at 1.14 eV, which is at best an upper limit. That figure doesn't count as a value. Halfway along, and roughly relaxed by the potential in the smaller cell, 6 hops whose saddles weren't reached lie at 0.26 eV, 0.31 eV, 0.32 eV, 0.36 eV, 0.38 eV and 0.41 eV. The search broke down there, so that is no result. 4 of their bands had their highest images at 18.67 eV, 1.92 eV, 17.89 eV and 20.32 eV when given up, which is no result either. Every barrier, place, length and energy here, but the perfect crystal's, comes from structures that the learned potential relaxed and DFT didn't. Fixed settings of the search for hops, unless a run says otherwise: BFGS relaxes the defect's forms to 0.015 eV/Å or for 150 steps, whichever comes first. Each hop is first relaxed halfway along, in up to 5 of the roomiest ways past the atoms in between. Only hops that may bear on a barrier, and a few more, get a band, by one of those ways. Another way gets one only if its middle lies below that band's top, so a lower way can be missed. A band starts with 5 to 9 images between its ends, and has springs of 1 eV/Å² and the improved tangent. FIRE moves it to 0.3 eV/Å or for 25 steps, and then, with its top image climbing and looser limits for the others, to 0.04 eV/Å or for 80 steps. A band that passes a resting place is split there. A top image that hasn't settled is then moved on its own, by BFGS. A hop is given up if its ends relax to other places, if over 0.12 eV/Å is left on its top image, or if an atom jumps over 2.2 Å between images. In a larger cell BFGS relaxes each form and saddle to 0.01 eV/Å or for 110 steps, with a saddle kept from moving along its band. Any band still running 120 minutes into the search is stopped, and so is any relaxation at 180 minutes. Within one search, any second potential only recalculates the energies, with no atom moved, and its figures aren't given here."]}, "run_times": {"this_calculation": ["The learned potential PET-MAD, relaxations and nudged elastic bands for an interstitial's hops, then single points of the smaller cell in PET-OMat (81 atoms, at least 16 paths, minima and saddles relaxed again with 321 atoms): 2.1 h on 16 vCPUs (AMD EPYC).", "The learned potential PET-OMat, relaxations and nudged elastic bands for an interstitial's hops, then single points of the smaller cell in PET-MAD (81 atoms, at least 22 paths, minima and saddles relaxed again with 321 atoms): 2.1 h on 16 vCPUs (AMD EPYC).", "Together these used 67 vCPU-hours."]}}